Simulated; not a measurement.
{"formula": "RaBAsO5", "space_group": "P3_121", "property": "refractive index and optical absorption", "method": {"name": "r²SCAN by independent particles, moved to HSE06's gap, without excitons, local fields, phonons or spin–orbit coupling", "program": "dft", "known_error": "In our tests on 54 crystals with direct gaps over 1.2 eV, it missed the refractive index measured below the gap by 3% on average, while Abbe numbers were about a quarter too high, and absorption near the edge was often only half the measured."}, "notes": ["The remaining notes are on the crystal's structure and ground state.", "Nearly all the compounds of Ra from which the hull is built are copies of like elements' compounds, so a missing competing phase is likelier than usual.", "The gap in r²SCAN is typically 20 to 30% too narrow, by our tests."], "structure": {"cell": {"a": 7.452, "c": 7.215}, "sites": [["Ra", "3a", 0.392, 0, "1/3"], ["B", "3a", 0.9065, 0, "1/3"], ["As", "3b", 0.3877, 0, "5/6"], ["O", "3b", 0.9724, 0, "5/6"], ["O", "6c", 0.1389, 0.3151, 0.0226], ["O", "6c", 0.1546, 0.5772, 0.3074]], "relaxed_in": "r²SCAN", "starting_structure": "a guess, made by putting other elements into another crystal's structure, with its cell estimated from like compounds, by learned potentials and a fit to DFT's volumes"}, "values": {"refractive_index_at_long_wavelengths": 1.7, "electronic_permittivity": 2.91, "refractive_index_at_589_nm": 1.72, "refractive_index_at_589_nm_by_polarisation": {"across c": 1.71, "along c": 1.73}, "birefringence_at_long_wavelengths": 0.02, "birefringence_at_589_nm": 0.02, "abbe_number": 64, "onset_of_direct_absorption_at_1_per_μm_eV": 6.36, "onset_above_band_gap_eV": 0.66, "onset_of_direct_absorption_at_10_per_μm_eV": 7.16, "direct_absorption_at_589_nm_per_μm": 0, "efficiency_of_an_ideal_solar_cell_0.5_μm_thick_by_direct_absorption_percent": 0.0}, "ground_state": {"method": "r²SCAN", "program": "dft", "energy_above_hull_meV_per_atom": 0, "magnetic_order": "none"}, "notes_on_the_results": {"notes": ["Every transition is moved up by 1.21 eV, which makes the least direct gap 5.70 eV, as in HSE06. That is also its band gap.", "The transition across r²SCAN's least direct gap, at Γ, is forbidden or nearly so: its Kane energy 2|p|²/m is under 0.01 eV. The first transition at that point whose mean Kane energy is 1 eV or more lies 0.64 eV higher.", "Direct absorption that is under 1 per μm, but can still matter in a thick piece, begins at the least direct gap of 5.70 eV.", "Some polarisation reaches 1 per μm at 6.25 eV, and at 6.38 eV all of them do, a spread of 0.13 eV. By axis, it is first reached at 6.38 eV across c and 6.25 eV along c.", "Up to 13 eV, the mean ε₂, smoothed by 0.1 eV, has peaks of 1.8 at 8.3 eV and 3.7 at 11.4 eV.", "The onsets share the error of HSE06's gap. In our tests on crystals other than halides to which it gave 4 to 6 eV, HSE06 missed 14 measured band gaps by 0.4 eV on average, nearly always too narrow, and 28 edges of absorption by as much, either way."]}, "run_times": {"this_property": ["HSE06 single point with band energies (24 atoms, 18 k-points, bands at 3 k-points): 21 s on 32 vCPUs (AMD EPYC).", "r²SCAN single point with independent-particle optics, 2 runs (24 atoms, 4×4×4 k-mesh): 27 s (1 k-point for the optics, 58 empty bands) and 8.0 min (89 empty bands, k·p interpolation between the k-points) on 4 vCPUs (AMD EPYC).", "Together these used 45 vCPU-minutes."]}}